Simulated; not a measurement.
{"formula": "HgNp2Cl6", "space_group": "C2/m", "property": "magnetic ground state among collinear orders", "method": {"name": "r²SCAN+rVV10", "program": "dft", "known_error": "On compounds of Ce, Yb and the actinides in our tests, it told rightly whether a magnet has a net moment or is an antiferromagnet in 29 of 41, and gave moments to 30 of 43 that have no magnetic order."}, "notes": ["The moments are spins alone, and a site's is that within a sphere whose radius is about 0.4 of its atom's shortest bond.", "The values with spin–orbit coupling rest on a further run, with no atom moved and the spins started along c. All the others leave it out. A small change in an actinide's spin doesn't show that the coupling matters little.", "A partly filled 5f shell has several states in r²SCAN, and a calculation can end in one that is up to 0.1 eV per atom above the lowest, with another gap and another ranking of the magnetic orders. An order of the 5f electrons can distort a crystal far more here than it really does: in our tests it strained a cubic one by 3.5%.", "The moments on neptunium are the spins alone, without the orbital moment, which opposes the spin and is usually as large or larger. The real moments on neptunium, and their order, may be quite different, or they may vanish.", "r²SCAN puts the filled 5f levels of neptunium too high and the empty ones too low, so the real gap may be much wider than r²SCAN's, as it was by 1.5 to 2 eV in our tests of three dioxides.", "With spin–orbit coupling a gap in r²SCAN+rVV10 is usually too narrow, so it needn't be nearer the real one than the gap without."], "caution": "Some of these results are doubtful; see the notes after them.", "structure": {"cell": {"a": 8.218, "b": 11.258, "c": 6.436, "beta": 100.46}, "sites": [["Hg", "2a", 0, 0, 0], ["Np", "4h", 0, 0.3114, 0.5], ["Cl", "4i", 0.3944, 0, 0.2419], ["Cl", "8j", 0.2468, 0.3143, 0.2583]], "relaxed_in": "r²SCAN+rVV10", "starting_structure": "a calculated one from the Alexandria database"}, "values": {"magnetic_order": "antiferromagnetic", "kind_of_order_is_decided_in_this_method": true, "net_moment_μB_per_formula_unit": 0.0, "site_moments_μB": {"Np": [3.67, -3.67]}, "with_spin_orbit": {"sizes_of_spin_moments_μB": {"Np": 3.53}}, "without_it_on_the_same_k_points": {"sizes_of_spin_moments_μB": {"Np": 3.67}}, "list_of_orders_from_another_structure_or_filling": [{"order": "the ground state's order (spins opposed in 2/3 of the Np–Np pairs at 4.28 Å and none at 6.67 Å)", "energy_meV_per_magnetic_atom": -5.0}, {"order": "spins opposed in 2/3 of the Np–Np pairs at 4.28 Å and all at 6.67 Å", "energy_meV_per_magnetic_atom": -4.6}, {"order": "spins opposed in all of the Np–Np pairs at 4.28 Å and all at 6.67 Å", "energy_meV_per_magnetic_atom": -4.4}, {"order": "spins opposed in all of the Np–Np pairs at 4.28 Å and none at 6.67 Å", "energy_meV_per_magnetic_atom": -4.3}, {"order": "parallel spins", "energy_meV_per_magnetic_atom": 0}]}, "ground_state": {"method": "r²SCAN+rVV10", "program": "dft", "energy_above_hull_meV_per_atom": 210}, "notes_on_the_results": {"notes": ["By their coarse meshes of k-points, the list's energies can be several meV off.", "The runs in the list of orders had another structure, spin state or filling of the orbitals than the ground state, so their energies don't measure the coupling of its spins.", "The crystal's relaxation began in space group P-31m with 9 atoms in the primitive cell, and didn't keep that symmetry.", "Spins are parallel out to 4.25 Å, and opposed in all of the Np–Np pairs at 4.34 Å. The spins form alternating (100) layers, 4.0 Å apart.", "This is the lowest state found from 13 collinear starts. The list's distances and energies, per Np, are from rougher runs with fewer k-points, on the structure to which parallel spins first relaxed. With the two compared states relaxed and with the full k-points, this state lies 4.3 meV per Np below parallel spins. The list leaves out further states, from −2.0 up.", "Parallel spins gain 53 meV per Np by a distortion that changes the crystal's symmetry, to which an opposed order led, and the comparison allows for that. Much of that gain may come from another filling of the f orbitals, and not from the atoms' moves."]}}